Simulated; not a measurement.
{"formula": "SrMgF4", "space_group": "Cmc2_1", "property": "point defect", "of": {"defect": "interstitial H"}, "method": {"name": "HSE06 supercell at one k-point, with the atoms held where r²SCAN left them after a search in PBEsol, and corrected for its size", "program": "VASP 6.6.1, with our DFT code for the band gap and the permittivities, and pydefect 0.10.1 for the correction", "known_error": "Hydrogen's levels were 0.09 eV from measured ones on average in eight semiconductors, though in wide gaps it came out deep where a shallow state is also seen."}, "notes": ["Charges from +1 to −1 were calculated, in a supercell of 72 atoms whose images lie 10.9 Å apart. There, at one mean-value k-point, away from Γ, VASP relaxed eleven defect structures with PBEsol, and then, with r²SCAN, the best at each charge that the defect held. A relaxation stops, often at its first step in the second functional, once it is predicted to gain under 4 meV more in the first or 8 meV in the second, and that gain is counted. One that runs out of steps may have up to 50 meV left. The size correction (after Kumagai and Oba) uses a static permittivity of 6.8 to 16.4 by axis.", "Only its likeliest places were calculated, so a lower one may have been missed. Only the nearest neighbours are listed, so longer bonds may be left out.", "The remaining notes are on the crystal's structure and ground state.", "The gap of a halide in r²SCAN is typically 25 to 35% too narrow, by our tests."], "caution": "Some of these results are doubtful; see the notes after them.", "values": {"host_band_gap_eV": 9.12, "stable_charges": [1, -1], "transition_levels": [{"charges": "+1/-1", "above_valence_band_eV": 6.39, "below_conduction_band_eV": 2.74}]}, "structure": {"cell": {"a": 3.942, "b": 14.403, "c": 5.61}, "sites": [["Sr", "4a", 0, 0.1578, 0], ["Mg", "4a", 0, 0.4156, 0.0532], ["F", "4a", 0, 0.0844, 0.5743], ["F", "4a", 0, 0.2984, 0.2457], ["F", "4a", 0, 0.3384, 0.7684], ["F", "4a", 0, 0.4659, 0.3888]], "relaxed_in": "r²SCAN", "starting_structure": "a measured one from the Crystallography Open Database"}, "ground_state": {"method": "r²SCAN", "program": "our DFT code", "energy_above_hull_meV_per_atom": 18, "magnetic_order": "none"}, "notes_on_the_results": {"notes": ["VASP then ran HSE06 on three of the defect's structures and on the perfect cell, with the atoms held. Those are the states that were stable in r²SCAN or might become so, and the hybrid hasn't tested any other charge. The valence-band top is the perfect cell's highest level, moved by r²SCAN's step from its k-point to the true top, and the gap of 9.1 eV is HSE06's by our DFT code.", "As the Fermi level rises through the gap, the defect's charge goes from +1 to −1. (+1/−1) lies 6.39 eV above the valence-band top and 2.74 eV below the conduction-band bottom. It takes more than one electron at once (negative U), and there the charge 0 lies 0.62 eV higher.", "Counting from the valence-band top, the study from r²SCAN's energies, in the same gap, has (+1/−1) at 6.30 eV.", "At a charge of +1, it has 2 F at 1.11 to 1.16 Å. At a charge of −1, it has 2 Mg at 2.04 to 2.53 Å, 2 F at 2.34 Å and 2 Sr at 2.35 to 2.86 Å.", "HSE06 often makes so wide a gap too narrow, by a few tenths of an eV or, in the widest, by over 2 eV, so levels may lie further from one edge or both than is given, and one just inside the true gap may be missed.", "Another form of this crystal is 2 meV per atom lower, so this one may be unstable to a distortion that this supercell can't hold."]}, "run_times": {"this_property": ["Our DFT code, r²SCAN single point (12 atoms, 60 k-points): 10 s on 4 vCPUs (AMD EPYC).", "Our DFT code, HSE06 single point with band energies (12 atoms, 36 k-points, bands at 3 k-points): 34 s on 16 vCPUs (AMD EPYC).", "Our DFT code, r²SCAN single point with band energies (12 atoms, 144 k-points, bands at 4 k-points): 12 s on 4 vCPUs (AMD EPYC).", "Our DFT code, r²SCAN DFPT Γ-point phonons, permittivity and Born charges with their ground state (12 atoms, 60 k-points, further k-points of its own for the field's response): 22 s on 16 vCPUs (AMD EPYC).", "pydefect, finite-size charge corrections, 13 runs: 2 to 3 s each on 4 vCPUs, summing to 31 s.", "Its runs, timed or not, include those on the perfect crystal, and the semilocal search for the defect's structures."]}}